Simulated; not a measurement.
{"formula": "CuMg30CrO32", "space_group": "P4/mmm", "property": "electric field gradients and quadrupole couplings", "method": {"name": "r²SCAN+U (U = 1 eV on Cr)", "program": "dft", "known_error": "In our tests on 74 crystals, none a known magnet or with a U, 83 quadrupole couplings lay typically 10% from the measured ones, but small ones can be far off, and in four salts with nearly degenerate d orbitals Fe's Mössbauer splittings were mostly 1.6 to 3 times too large."}, "notes": ["The gradients are for atoms at rest. Vzz is the tensor's principal value of largest size. A coupling is the size of eQVzz/h, for the isotope's tabulated quadrupole moment Q (Stone, IAEA, INDC(NDS)-0833, 2021). A site's number counts its element's sites in the structure's order.", "The gradients are those of the magnetic state, whose order, uneven filling of the orbitals or slight distortion can give a site a gradient or an asymmetry that the structure's symmetry forbids. Where it makes a site's atoms differ, the largest is given. An NQR line leaves out the hyperfine field of that order, which would split it.", "The remaining notes are on the crystal's structure and ground state.", "r²SCAN binds monovalent Cu in oxides too weakly against divalent Cu and the metal, by about 0.1 eV for each Cu atom in our test against measurement. So it makes Cu₂O unstable against CuO and Cu, though the real one is stable.", "In our tests on oxides, the gap in r²SCAN with a U missed measured ones by 0.5 eV on average, and was about as often too wide as too narrow.", "r²SCAN+U can choose the wrong magnetic order, or give one to a crystal that really has none."], "caution": "Some of these results are doubtful; see the notes after them.", "structure": {"cell": {"a": 8.409, "c": 8.438}, "sites": [["Cu", "1a", 0, 0, 0], ["Mg", "1c", 0.5, 0.5, 0], ["Mg", "1d", 0.5, 0.5, 0.5], ["Mg", "2e", 0, 0.5, 0.5], ["Mg", "2f", 0, 0.5, 0], ["Mg", "4j", 0.2482, 0.2482, 0], ["Mg", "4k", 0.2507, 0.2507, 0.5], ["Mg", "8s", 0.2489, 0, 0.2455], ["Mg", "8t", 0.2497, 0.5, 0.2489], ["Cr", "1b", 0, 0, 0.5], ["O", "2g", 0, 0, 0.2664], ["O", "2h", 0.5, 0.5, 0.2514], ["O", "4i", 0, 0.5, 0.2537], ["O", "4l", 0.2609, 0, 0], ["O", "4m", 0.2437, 0, 0.5], ["O", "4n", 0.2513, 0.5, 0], ["O", "4o", 0.2489, 0.5, 0.5], ["O", "8r", 0.2494, 0.2494, 0.2506]], "relaxed_in": "r²SCAN+U (U = 1 eV on Cr)", "starting_structure": "a calculated one from the Alexandria database"}, "values": {"sites": {"Cu": {"Vzz_1e21_V_per_m2": 5.61, "asymmetry": 0.0, "Vzz_axis": "along c (towards a neighbouring O)", "isotope": "63Cu", "quadrupole_coupling_size_MHz": 29.9, "highest_NQR_line_MHz": 14.9}, "Mg1": {"Vzz_1e21_V_per_m2": 0.46, "asymmetry": 0.0, "isotope": "25Mg", "quadrupole_coupling_size_MHz": 2.2, "highest_NQR_line_MHz": 0.661}, "Mg2": {"Vzz_1e21_V_per_m2": -0.25, "asymmetry": 0.0, "isotope": "25Mg", "quadrupole_coupling_size_MHz": 1.21, "highest_NQR_line_MHz": 0.364}, "Mg3": {"Vzz_1e21_V_per_m2": 1.33, "asymmetry": 0.33, "isotope": "25Mg", "quadrupole_coupling_size_MHz": 6.41, "highest_NQR_line_MHz": 1.88}, "Mg4": {"Vzz_1e21_V_per_m2": -1.63, "asymmetry": 0.36, "isotope": "25Mg", "quadrupole_coupling_size_MHz": 7.84, "highest_NQR_line_MHz": 2.29}, "Mg5": {"Vzz_1e21_V_per_m2": -0.27, "asymmetry": 0.84, "isotope": "25Mg", "quadrupole_coupling_size_MHz": 1.29, "highest_NQR_line_MHz": 0.351}, "Mg6": {"Vzz_1e21_V_per_m2": -0.132, "asymmetry": 0.76, "isotope": "25Mg", "quadrupole_coupling_size_MHz": 0.634, "highest_NQR_line_MHz": 0.175}, "Mg7": {"Vzz_1e21_V_per_m2": 0.29, "asymmetry": 0.31, "isotope": "25Mg", "quadrupole_coupling_size_MHz": 1.37, "highest_NQR_line_MHz": 0.405}, "Mg8": {"Vzz_1e21_V_per_m2": -0.096, "asymmetry": 0.1, "isotope": "25Mg", "quadrupole_coupling_size_MHz": 0.461, "highest_NQR_line_MHz": 0.138}, "Cr": {"Vzz_1e21_V_per_m2": -5.61, "asymmetry": 0.0, "isotope": "53Cr", "quadrupole_coupling_size_MHz": 20.4, "highest_NQR_line_MHz": 10.2}, "O1": {"Vzz_1e21_V_per_m2": 3.78, "asymmetry": 0.0, "isotope": "17O", "quadrupole_coupling_size_MHz": 2.34, "highest_NQR_line_MHz": 0.701}, "O2": {"Vzz_1e21_V_per_m2": -0.046, "asymmetry": 0.0, "isotope": "17O", "quadrupole_coupling_size_MHz": 0.028, "highest_NQR_line_MHz": 0.008}, "O3": {"Vzz_1e21_V_per_m2": -0.053, "asymmetry": 0.85, "isotope": "17O", "quadrupole_coupling_size_MHz": 0.033, "highest_NQR_line_MHz": 0.009}, "O4": {"Vzz_1e21_V_per_m2": 0.8, "asymmetry": 0.29, "isotope": "17O", "quadrupole_coupling_size_MHz": 0.492, "highest_NQR_line_MHz": 0.145}, "O5": {"Vzz_1e21_V_per_m2": 3.29, "asymmetry": 0.09, "isotope": "17O", "quadrupole_coupling_size_MHz": 2.04, "highest_NQR_line_MHz": 0.61}, "O6": {"Vzz_1e21_V_per_m2": 0.36, "asymmetry": 0.48, "isotope": "17O", "quadrupole_coupling_size_MHz": 0.224, "highest_NQR_line_MHz": 0.064}, "O7": {"Vzz_1e21_V_per_m2": -0.23, "asymmetry": 0.24, "isotope": "17O", "quadrupole_coupling_size_MHz": 0.142, "highest_NQR_line_MHz": 0.042}, "O8": {"Vzz_1e21_V_per_m2": 0.191, "asymmetry": 0.12, "isotope": "17O", "quadrupole_coupling_size_MHz": 0.118, "highest_NQR_line_MHz": 0.035}}}, "ground_state": {"method": "r²SCAN+U", "program": "dft", "energy_above_hull_meV_per_atom": 23, "magnetic_order": "ferromagnetic", "kind_of_order_is_decided_in_this_method": false}, "notes_on_the_results": {"notes": ["By Löwdin's projections, Cu's d orbitals hold 9.90 electrons, and dxy + dx²−y² − (dxz + dyz)/2 − dz² is +0.06, with z along the axis of Vzz. These counts move charge from anions to cations, so they compare only between sites with like neighbours, and to about 0.03 electron. A positive imbalance makes Vzz more positive, but uneven p orbitals, which aren't counted, often outweigh it.", "Where the asymmetry is near 1, Vzz's sign and axis say little.", "The remaining notes are on the crystal's structure and ground state.", "The magnetic order is undecided, since the lowest states are too close to rank with confidence. The spins lie 8.4 Å or more apart and hardly couple, so they would be paramagnetic at all but the lowest temperatures."]}, "run_times": {"this_property": ["r²SCAN+U single point with electric field gradients (64 atoms, 150 k-points, spin-polarised): 40 s on 16 vCPUs (AMD EPYC).", "r²SCAN+U single point (64 atoms, 150 k-points, spin-polarised): 99 s on 16 vCPUs (Intel Xeon).", "Together these used 37 vCPU-minutes."]}}